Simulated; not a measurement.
{"formula": "NaAu3ZrSe4", "space_group": "P-43m", "property": "relaxed structure and formation energy", "method": {"name": "r²SCAN+rVV10", "program": "dft"}, "notes": ["A learned potential took the relaxation's first steps, and DFT finished it. No distortion of lower symmetry was looked for, except any that an order of spins or orbitals brings, so the crystal may be unstable against one.", "The values with spin–orbit coupling rest on a further run, with no atom moved. All the others leave it out.", "The hull is built from a list of measured and predicted phases of these elements, in the same method. Most of those were relaxed by a learned potential and then loosely by DFT, which in a few left the potential's cell as it was.", "In our tests the cohesive energies of 22 transition metals missed by 0.4 eV per atom on average, and a compound carries its elements' errors in proportion.", "The formation energy is relative to bcc Na, fcc Au, ω-Zr (lower in r²SCAN+rVV10 than its usual form) and trigonal Se.", "Our list of phases has no other structure of this formula, so none was compared."], "caution": "Some of these results are doubtful; see the notes after them.", "values": {"formation_energy_eV_per_atom": -0.637, "energy_above_hull_meV_per_atom": 173, "cohesive_energy_eV_per_atom": 3.9, "band_gap_eV": 0.32, "gap_is_direct": false, "least_direct_gap_eV": 0.48, "density_g_per_cm3": 7.15, "volume_Å3_per_atom": 26.33, "magnetic_order": "none", "formation_energy_with_spin_orbit_eV_per_atom": -0.629, "band_gap_with_spin_orbit_eV": 0.25, "least_direct_gap_with_spin_orbit_eV": 0.29, "dimensions_of_bonding": 3, "is_polar": false, "nearest_neighbours_Å": {"Zr–Se": 2.56, "Au–Se": 2.64, "Na–Se": 2.8}, "neighbours": {"Na": "4 Se at 2.80 Å [NaSe₄ tetrahedron]", "Au": "4 Se at 2.64 Å and 2 Zr at 3.09 Å [AuSe₄ tetrahedron, angles 105 to 112°]", "Zr": "4 Se at 2.56 Å and 6 Au at 3.09 Å [ZrSe₄ tetrahedron]", "Se": "1 Zr at 2.56 Å, 3 Au at 2.64 Å and 1 Na at 2.80 Å"}, "lowest_mixture_of_other_formulas": [{"formula": "Na2ZrSe3", "space_group": "C2/m", "share_of_atoms": 0.333, "formation_energy_eV_per_atom": -1.544, "structure_is_from": "the Materials Project"}, {"formula": "AuSe", "space_group": "C2/m", "share_of_atoms": 0.222, "formation_energy_eV_per_atom": -0.088, "structure_is_from": "the Materials Project"}, {"formula": "ZrSe3", "space_group": "P2_1/m", "share_of_atoms": 0.222, "formation_energy_eV_per_atom": -1.243, "structure_is_from": "the Materials Project"}, {"formula": "Au", "share_of_atoms": 0.222}], "energy_above_that_mixture_meV_per_atom": 173}, "structure": {"cell": {"a": 6.188}, "sites": [["Na", "1a", 0, 0, 0], ["Au", "3c", 0, 0.5, 0.5], ["Zr", "1b", 0.5, 0.5, 0.5], ["Se", "4e", 0.2608, 0.2608, 0.2608]], "relaxed_in": "r²SCAN+rVV10", "before_relaxation": {"source": "a calculated one from the Open Quantum Materials Database", "space_group": "P-43m", "cell": {"a": 6.282}, "sites": [["Na", "1a", 0, 0, 0], ["Au", "3c", 0, 0.5, 0.5], ["Zr", "1b", 0.5, 0.5, 0.5], ["Se", "4e", 0.2626, 0.2626, 0.2626]]}}, "notes_on_the_results": {"notes": ["With a gap as narrow as this crystal's, r²SCAN+rVV10 can put the wrong valley lowest, as it does in Ge.", "Through its 4 Se, Na shares corners with 12 Au and 4 Zr. Through its 4 Se, Au shares edges with 2 Zr, and corners with 4 Na and 8 Au (Au–Se–Au 112°). Through its 4 Se, Zr shares edges with 6 Au, and corners with 4 Na.", "No moments survive from a start with parallel spins.", "The band gap is indirect, from R to Γ. The least direct gap lies at Γ.", "Spin–orbit coupling changes the gap by at most a third, and on average narrows the direct gaps by under a third of the least one, so the bands are taken not to be inverted by it.", "In r²SCAN+rVV10, a gap as narrow as this crystal's is often half the real one, or less."], "on_the_method": {"known_error": "On compounds with a large volume per atom in our tests, it missed measured formation enthalpies by 0.06 eV per atom and volumes by 1.7% on average. Its competing phases and elements may have used any of our builds. Put on one zero, their energies agreed within 0.13 meV per atom in nine of ten, but about one magnetic run in fifty ended in another state."}}, "run_times": {"relaxation_and_ground_state": ["The learned potential PET-MAD, first guess at the structure, which DFT may not use (9 atoms): 15 s on 4 vCPUs (AMD EPYC).", "r²SCAN+rVV10 single point, 3 runs (9 atoms): from 8 s (54 k-points) to 14 s (256 k-points) on 4 vCPUs (Intel Xeon), summing to 36 s.", "r²SCAN+rVV10 relaxation (9 atoms, 5×5×5 k-mesh, 4 steps): 16 s on 4 vCPUs (Intel Xeon).", "r²SCAN+rVV10 single point with band energies, 2 runs (9 atoms, 5×5×5 k-mesh): 14 s (bands at 11 k-points) and 24 s (bands at 36 k-points) on 4 vCPUs (Intel Xeon).", "r²SCAN+rVV10+SOC single point with band energies, 2 runs (9 atoms, 54 k-points): 5 s (with a search for the band edges over many further k-points) and 12 s (bands at 6 k-points) on 16 vCPUs.", "Together these used 12 vCPU-minutes."]}}